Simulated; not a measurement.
{"formula": "Ti10O13", "space_group": "C2/m", "property": "orbital make-up of the electronic states", "method": {"name": "r²SCAN+U (U = 1.4 eV on Ti), with Löwdin's projections of the states", "program": "our DFT code", "known_error": "In our tests on eleven compounds of Cr to Ni, VASP's U, which acts on other orbitals than our DFT code's, gave the d states 1 to 9 points more of the valence edge, in one made the lowest empty state another band's, and moved the d states' centre up by up to 0.4 eV and the anion's p down by up to 0.6 in the five where those were compared, while another choice of orbitals often changes a share by 10 to 60% of itself."}, "notes": ["Our DFT code projects the states on free atoms' orbitals, made orthogonal by Löwdin's method, and our own script averages over energy, so counts and shares are approximate.", "A shell's centre is the mean energy of the middle 80% of its filled states, over all its element's atoms, and its marks are the means around their 10% and 90% points. Its count includes its share of the bonds, so a formally empty shell has one too.", "What a shell has below the lowest energy that is counted, as in the 2s bands of N, O and F, is left out, so its count can be short.", "Energies are from the Fermi level, and states are counted down to −12 eV. A shell may have gaps between its marks, so its centre is a mean and needn't be a level. Weight in a distant band can pull a mark far out, and the centre too.", "The U lowers the filled states of the shell that it acts on and raises the empty ones, so these figures depend on its size.", "Densities of states are of both spins, and are converged to about 5%, except beside narrow peaks and in dips. Those at the Fermi level are averaged over about 0.1 eV, so beside a steep edge they take in its tail.", "The rest of the states lies in shells that aren't named, such as most elements' outer s, or in no orbital, as between the atoms. Most metals' empty p shells aren't projected on, so their neighbours' counts and shares take in part of that weight.", "The remaining notes are on the crystal's structure and ground state.", "r²SCAN+U can choose the wrong magnetic order, or give one to a crystal that really has none.", "A U can give moments to a compound with one d electron that really has none, as it does the metal SrVO₃, and VO₂, whose ions really pair."], "caution": "The crystal's structure or ground state is in some doubt; see the notes after the results.", "structure": {"cell": {"a": 9.348, "b": 4.21, "c": 12.285, "beta": 94.31}, "sites": [["Ti", "4i", 0.05, 0, 0.3775], ["Ti", "4i", 0.1187, 0, 0.1534], ["Ti", "4i", 0.1895, 0, 0.9261], ["Ti", "4i", 0.3332, 0, 0.4575], ["Ti", "4i", 0.4335, 0, 0.2295], ["O", "2a", 0, 0, 0], ["O", "4i", 0.0742, 0, 0.7744], ["O", "4i", 0.1419, 0, 0.5395], ["O", "4i", 0.2393, 0, 0.3038], ["O", "4i", 0.3105, 0, 0.0783], ["O", "4i", 0.3794, 0, 0.847], ["O", "4i", 0.4628, 0, 0.6094]], "relaxed_in": "r²SCAN+U (U = 1.4 eV on Ti)", "starting_structure": "a calculated one from the Materials Project"}, "values": {"filled_shells": {"Ti 3d": {"electrons_per_atom": 2.4, "centre_eV": -3.57, "lower_mark_eV": -7.4, "upper_mark_eV": -0.5}, "O 2p": {"electrons_per_atom": 5.0, "centre_eV": -6.18, "lower_mark_eV": -7.7, "upper_mark_eV": -4.5}}, "states_at_the_fermi_level_per_eV_per_atom": 0.089, "mean_states_per_eV_per_atom_in_ranges_from_the_fermi_level": {"−1.5 to 0 eV": 0.34, "−0.3 to 0 eV": 0.15, "0 to 0.3 eV": 0.095, "0 to 1.5 eV": 0.43}, "shares_at_the_fermi_level_percent": {"Ti 3d": 88, "O 2p": 11, "the rest": 1}, "states_at_the_fermi_level_per_eV_per_atom_of_its_element": {"Ti 3d": 0.18, "O 2p": 0.017}}, "ground_state": {"method": "r²SCAN+U", "program": "our DFT code", "energy_above_hull_meV_per_atom": 40, "magnetic_order": "antiferromagnetic"}, "notes_on_the_results": {"notes": ["Within 1.5 eV of the Fermi level the density of states, per eV and atom and averaged over about 0.1 eV, is highest (0.90) at +1.05 eV. Within 1.5 eV of the Fermi level it is lowest (0.085) at +0.05 eV.", "The remaining notes are on the crystal's structure and ground state.", "The lowest calculated mixture of competing phases rests on the fitted energy of Ti, with which that metal's compounds are usually off by 0.1 eV for each of its atoms, and seldom by over 0.3. Alloys and other metal-rich compounds of Ti are left out in r²SCAN+U, and one of them might lower the mixture.", "The electrons with a U may settle in several states, and this is the lowest that a search found in this cell.", "The crystal comes out as a metal with its U, which suits insulators: a U favours moments, and an order of charges or orbitals that would open a gap can be missed."]}, "run_times": {"this_property": ["Our DFT code, r²SCAN+U single point with density of states (23 atoms, 243 k-points, 1,734-point k-mesh for the density of states, spin-polarised): 12 min on 16 vCPUs (Intel Xeon)."]}}